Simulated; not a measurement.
{"formula": "Nb3PdAg", "space_group": "I4mm", "property": "optical response and colour of a metal", "method": {"name": "r²SCAN", "program": "dft", "known_error": "In our tests on 21 metals, its reflectance near 633 nm missed the measured one by 4 percentage points in the median, but by 19 to 28 in copper, TiN and AuAl₂, and in an earlier test by 38 in VN."}, "notes": ["The spectrum is that of independent particles, without local fields or spin–orbit coupling. The free electrons' damping isn't calculated, but taken as 0.1 eV. The transitions between bands are smeared by 0.1 eV, and their lifetimes, which would smooth peaks and dips, are left out.", "A reflectance is a flat surface's at normal incidence, and the colour is that of its mirror reflection in daylight. They and ε are means over polarisations. The film is free-standing and has that mean ε, and the sunlight is AM1.5G. The sphere is far smaller than the wavelength, and a value for a range is a mean over photon energy.", "r²SCAN puts the filled d bands of Ag too high, so any transitions from them begin too low, in a true metal by some tenths of an eV.", "The lowest plasmon is taken as the first energy at which ε₁ rises through zero with an ε₂ under 2, or under 5 if that zero is sharp. The strongest peak of energy loss can lie far higher. Over 8 eV ε₁ often grazes zero, so the plasmon can be many eV wide, and another zero could have counted. Its energy hasn't been tested against measurement."], "structure": {"cell": {"a": 3.335, "c": 15.479}, "sites": [["Nb", "2a", 0, 0, 0], ["Nb", "2a", 0, 0, 0.2011], ["Nb", "2a", 0, 0, 0.5975], ["Pd", "2a", 0, 0, 0.7951], ["Ag", "2a", 0, 0, 0.394]], "relaxed_in": "r²SCAN", "starting_structure": "a guess, made by putting other elements into a known structure and scaling its cell"}, "values": {"unscreened_plasma_energy_of_free_electrons_eV": 4.26, "least_unscreened_plasma_energy_over_polarisations_eV": 3.41, "polarisation_of_plasmon_and_onset": "across c", "lowest_plasmon_eV": 11.6, "interband_onset_eV": null, "reflectance_percent": {"450 nm": 58, "550 nm": 58, "633 nm": 60, "650 nm": 60}, "permittivity_at_633_nm": {"ε1": 1.2, "ε2": 31}, "interband_ε2": {"0.5 eV": 70, "0.75 eV": 57, "1 eV": 42, "1.25 eV": 34, "1.5 eV": 32, "2 eV": 30, "3 eV": 21, "5 eV": 11}, "colour_CIELAB": {"L*": 81, "a*": -1, "b*": 1, "C*": 1}, "sunlight_absorbed_by_an_opaque_piece_percent": 38, "daylight_through_a_10_nm_film_percent": 15, "width_of_hyperbolic_range_eV": 0.0, "absorption_of_a_small_sphere_in_water_um2_per_um3": {"400 to 700 nm": 10, "700 to 1350 nm": 3.8}, "mean_interband_ε2_from_800_to_2500_nm": 45}, "ground_state": {"method": "r²SCAN", "program": "dft", "energy_above_hull_meV_per_atom": 69, "magnetic_order": "none"}, "notes_on_the_results": {"notes": ["The free electrons' plasma energy is 4.26 eV (4.6 across c and 3.4 along c). The plasmon is given for light polarised across c, where the crystal conducts best. That polarisation's ε₁ first rises through zero at 2.13 eV, but with an ε₂ of 26 that is too damped to count as a plasmon. The lowest zero that is sharp, or has little loss, is the plasmon at 11.60 eV.", "For light polarised across c, the ε₂ of the transitions between bands is already over 1 at 0.3 eV, the lowest energy that is looked at, so no onset is given. A clear window, in which it stays under 1 just above the plasmon, is looked for only where the plasmon lies under 5 eV.", "At 633 nm, by axis, ε is −1.3 + 27i across c and 6.0 + 37i along c.", "The absorption of a small sphere of it in water has no strong, clear peak between 0.5 and 5 eV, but rises to 46 μm² per μm³ by 5 eV. The sphere's plasmon needs ε₁ near −3.5 and a small ε₂.", "From 1.06 eV to 2.13 eV, ε₁ is negative for one polarisation and positive for another, and that is the widest of several such stretches. But to count as hyperbolic it has to be larger in size than ε₂ in both, and no such range is 0.05 eV wide. Within that stretch it comes nearest at 1.24 eV, where ε is −5.5 + 43i across c and 9.6 + 21i along c."]}, "run_times": {"this_property": ["r²SCAN single point with independent-particle optics (5 atoms, 675 k-points, 86 bands, k·p interpolation between the k-points): 84 s on 4 vCPUs (AMD EPYC)."]}}